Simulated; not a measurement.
{"formula": "BaLu2O4", "space_group": "Pnma", "property": "Raman spectrum", "method": {"name": "harmonic modes at Γ, from force constants, Born charges and Raman tensors by perturbation theory in r²SCAN, with Placzek's formula for a powder's areas at 532 nm and 300 K, off resonance", "program": "The DFT code, with our own scripts for the modes, their symmetries and their areas", "known_error": "In our tests on 40 insulators, half of 110 measured Raman lines were met within 1.4%, and nine in ten within 7%; the line of largest area was the one that is measured strongest in 8 of 10 crystals (whose spectra we took from memory), and no efficiency was set against a measured one."}, "notes": ["Strongest means of largest area. Widths aren't calculated, and a narrow line may stand taller.", "Only a few kinds of bond are examined in naming a mode's motion, so it may also stretch others.", "The remaining notes are on the crystal's structure and ground state.", "The gap in r²SCAN is typically 20 to 30% too narrow, by our tests."], "caution": "Some of these results are doubtful; see the notes after them.", "values": {"lines_allowed_by_symmetry": 42, "strongest_line_cm-1": 293, "strongest_line_percent_of_area": 13, "strongest_line_efficiency_1e-9_per_cm_per_sr": 22, "total_efficiency_1e-9_per_cm_per_sr": 170, "lines": [{"frequency_cm-1": 67, "symmetry": "B1g", "area_percent_of_strongest": 3, "kinetic_energy_and_motion": "Ba 86%"}, {"frequency_cm-1": 71, "symmetry": "Ag", "area_percent_of_strongest": 44, "kinetic_energy_and_motion": "Lu 69%, Ba 24%"}, {"frequency_cm-1": 72, "symmetry": "B3g", "area_percent_of_strongest": 6, "kinetic_energy_and_motion": "Ba 99%"}, {"frequency_cm-1": 77, "symmetry": "B1g", "area_percent_of_strongest": 20, "kinetic_energy_and_motion": "Lu 96%"}, {"frequency_cm-1": 82, "symmetry": "B3g", "area_percent_of_strongest": 2, "kinetic_energy_and_motion": "Lu 97%"}, {"frequency_cm-1": 91, "symmetry": "B3g", "area_percent_of_strongest": 7, "kinetic_energy_and_motion": "Lu 98%"}, {"frequency_cm-1": 93, "symmetry": "Ag", "area_percent_of_strongest": 20, "kinetic_energy_and_motion": "Ba 74%, Lu 25%"}, {"frequency_cm-1": 93, "symmetry": "B2g", "area_percent_of_strongest": 1, "kinetic_energy_and_motion": "Lu 65%, Ba 32%"}, {"frequency_cm-1": 98, "symmetry": "B1g", "area_percent_of_strongest": 2, "kinetic_energy_and_motion": "Lu 85%"}, {"frequency_cm-1": 101, "symmetry": "B2g", "area_percent_of_strongest": "<1", "kinetic_energy_and_motion": "Lu 57%, Ba 40%"}, {"frequency_cm-1": 115, "symmetry": "Ag", "area_percent_of_strongest": 6, "kinetic_energy_and_motion": "Lu 52%, Ba 46%"}, {"frequency_cm-1": 129, "symmetry": "B2g", "area_percent_of_strongest": "<1", "kinetic_energy_and_motion": "Ba 44%, Lu 43%"}, {"frequency_cm-1": 149, "symmetry": "Ag", "area_percent_of_strongest": 6, "kinetic_energy_and_motion": "Lu 94%"}, {"frequency_cm-1": 162, "symmetry": "B2g", "area_percent_of_strongest": 5, "kinetic_energy_and_motion": "Ba 54%, Lu 41%"}, {"frequency_cm-1": 165, "symmetry": "B2g", "area_percent_of_strongest": 1, "kinetic_energy_and_motion": "Lu 79%, Ba 15%"}, {"frequency_cm-1": 175, "symmetry": "Ag", "area_percent_of_strongest": 21, "kinetic_energy_and_motion": "Lu 61%, Ba 25%"}, {"frequency_cm-1": 181, "symmetry": "B2g", "area_percent_of_strongest": 15, "kinetic_energy_and_motion": "Lu 89%"}, {"frequency_cm-1": 184, "symmetry": "Ag", "area_percent_of_strongest": 12, "kinetic_energy_and_motion": "Lu 59%, Ba 21%, O 20%"}, {"frequency_cm-1": 226, "symmetry": "B2g", "area_percent_of_strongest": 36, "kinetic_energy_and_motion": "O 88%"}, {"frequency_cm-1": 249, "symmetry": "Ag", "area_percent_of_strongest": 19, "kinetic_energy_and_motion": "O 82%, Lu 16%"}, {"frequency_cm-1": 276, "symmetry": "Ag", "area_percent_of_strongest": 96, "kinetic_energy_and_motion": "O 79%, Lu 18%"}, {"frequency_cm-1": 293, "symmetry": "B1g", "area_percent_of_strongest": 100, "kinetic_energy_and_motion": "O 96%; stretches Lu–O"}, {"frequency_cm-1": 301, "symmetry": "B3g", "area_percent_of_strongest": 34, "kinetic_energy_and_motion": "O 98%; stretches Lu–O"}, {"frequency_cm-1": 325, "symmetry": "B2g", "area_percent_of_strongest": 20, "kinetic_energy_and_motion": "O 95%; stretches Lu–O"}, {"frequency_cm-1": 330, "symmetry": "B3g", "area_percent_of_strongest": 45, "kinetic_energy_and_motion": "O 98%; stretches Lu–O"}, {"frequency_cm-1": 335, "symmetry": "Ag", "area_percent_of_strongest": 6, "kinetic_energy_and_motion": "O 99%; stretches Lu–O"}, {"frequency_cm-1": 336, "symmetry": "B2g", "area_percent_of_strongest": 18, "kinetic_energy_and_motion": "O 97%; stretches Lu–O"}, {"frequency_cm-1": 336, "symmetry": "B1g", "area_percent_of_strongest": 11, "kinetic_energy_and_motion": "O 99%; stretches Lu–O"}, {"frequency_cm-1": 365, "symmetry": "Ag", "area_percent_of_strongest": 31, "kinetic_energy_and_motion": "O 98%; stretches Lu–O"}, {"frequency_cm-1": 383, "symmetry": "B1g", "area_percent_of_strongest": 7, "kinetic_energy_and_motion": "O 99%; stretches Lu–O"}, {"frequency_cm-1": 384, "symmetry": "B3g", "area_percent_of_strongest": 32, "kinetic_energy_and_motion": "O 100%; stretches Lu–O"}, {"frequency_cm-1": 393, "symmetry": "B3g", "area_percent_of_strongest": "<1", "kinetic_energy_and_motion": "O 100%; stretches Lu–O"}, {"frequency_cm-1": 394, "symmetry": "B2g", "area_percent_of_strongest": "<1", "kinetic_energy_and_motion": "O 97%; stretches Lu–O"}, {"frequency_cm-1": 395, "symmetry": "B1g", "area_percent_of_strongest": "<1", "kinetic_energy_and_motion": "O 100%; stretches Lu–O"}, {"frequency_cm-1": 422, "symmetry": "Ag", "area_percent_of_strongest": 78, "kinetic_energy_and_motion": "O 99%; stretches Lu–O"}, {"frequency_cm-1": 442, "symmetry": "B2g", "area_percent_of_strongest": 17, "kinetic_energy_and_motion": "O 99%; stretches Lu–O"}, {"frequency_cm-1": 446, "symmetry": "Ag", "area_percent_of_strongest": 29, "kinetic_energy_and_motion": "O 99%; stretches Lu–O"}, {"frequency_cm-1": 492, "symmetry": "B2g", "area_percent_of_strongest": 6, "kinetic_energy_and_motion": "O 97%; stretches Lu–O"}, {"frequency_cm-1": 500, "symmetry": "Ag", "area_percent_of_strongest": 16, "kinetic_energy_and_motion": "O 100%; stretches Lu–O"}, {"frequency_cm-1": 551, "symmetry": "B2g", "area_percent_of_strongest": 4, "kinetic_energy_and_motion": "O 97%; stretches Lu–O"}, {"frequency_cm-1": 575, "symmetry": "B2g", "area_percent_of_strongest": "<1", "kinetic_energy_and_motion": "O 97%; stretches Lu–O"}, {"frequency_cm-1": 581, "symmetry": "Ag", "area_percent_of_strongest": 2, "kinetic_energy_and_motion": "O 99%; stretches Lu–O"}], "optical_modes_by_where_symmetry_allows_them": {"Raman": "14Ag + 7B1g + 14B2g + 7B3g", "infrared": "13B1u + 6B2u + 13B3u", "neither Raman nor infrared": "7Au"}, "mean_electronic_permittivity": 4.1}, "structure": {"cell": {"a": 10.299, "b": 3.379, "c": 11.93}, "sites": [["Ba", "4c", 0.2463, 0.25, 0.1499], ["Lu", "4c", 0.0724, 0.25, 0.3897], ["Lu", "4c", 0.0782, 0.25, 0.8921], ["O", "4c", 0.07, 0.25, 0.5738], ["O", "4c", 0.2908, 0.25, 0.8461], ["O", "4c", 0.3866, 0.25, 0.5179], ["O", "4c", 0.4804, 0.25, 0.2825]], "relaxed_in": "r²SCAN", "starting_structure": "a calculated one from the Materials Project"}, "ground_state": {"method": "r²SCAN", "program": "dft", "energy_above_hull_meV_per_atom": 0, "magnetic_order": "none"}, "notes_on_the_results": {"notes": ["The line at 276 cm⁻¹ is 96% as strong as the strongest, so a small error could make them change places.", "In the vibration at 293 cm⁻¹, with the largest move of an atom taken as 0.1 Å, the first-order changes of length include −0.08 to +0.08 Å for Lu–O (2.20 to 2.29 Å long, and changing most at 2.26) and −0.06 to +0.06 Å for Ba–O (2.68 to 2.91 Å long, and changing most at 2.91).", "A separate calculation of its harmonic spectrum, by frozen waves, found no imaginary mode at its own wavevectors.", "The remaining notes are on the crystal's structure and ground state.", "Learned potentials relaxed some other structures of this formula and put them higher, and DFT didn't calculate them, so one may still be lower."]}, "run_times": {"this_property": ["r²SCAN DFPT Γ-point phonons, permittivity and Born charges with their ground state (28 atoms, 24 k-points, further k-points of its own for the field's response): 7 s on one H100 GPU.", "r²SCAN DFPT Raman tensors and χ⁽²⁾ with their ground state (28 atoms, 20 k-points, 72-point k-mesh for the density and further k-points of its own for the field's response): 8 s on one H100 GPU.", "Together these used 15 s of an H100."]}}